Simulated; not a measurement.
{"formula": "BaThN2", "space_group": "P6_3/mmc", "property": "band gap", "method": {"name": "HSE06, without phonons or spin–orbit coupling, but for the values that name the coupling", "program": "dft", "known_error": "In our tests on 150 semiconductors to which it gave 1 to 4 eV, HSE06 missed the measured gap by 0.3 eV on average, and was up to about 1 eV too narrow in ionic ones."}, "notes": ["The change that spin–orbit coupling makes to the gap is from HSE06 made self-consistent with it.", "In our tests on 16 gaps under 4 eV, HSE06 with the coupling was 0.2 eV narrower than measured on average, and it can be 1 eV narrower in an ionic crystal."], "values": {"band_gap_eV": 1.24, "gap_type": "indirect", "valence_top_at": "K", "conduction_bottom_at": "M", "least_direct_gap_eV": 1.49, "least_direct_gap_at": "M", "band_gap_with_spin_orbit_eV": 1.17, "least_direct_gap_with_spin_orbit_eV": 1.22}, "structure": {"cell": {"a": 3.754, "c": 12.872}, "sites": [["Ba", "2c", "1/3", "2/3", 0.25], ["Th", "2a", 0, 0, 0], ["N", "4f", "1/3", "2/3", 0.5981]], "relaxed_in": "r²SCAN", "starting_structure": "a calculated one from the Materials Project"}, "ground_state": {"method": "r²SCAN", "program": "dft", "energy_above_hull_meV_per_atom": 0, "band_gap_eV": 0.67, "band_gap_with_spin_orbit_eV": 0.61, "magnetic_order": "none"}, "run_times": {"this_property": ["HSE06 single point with band energies, 2 runs (8 atoms): 9 s (50 k-points, bands at 2 k-points) and 14 s (147 k-points, bands at 4 k-points) on 16 vCPUs (AMD EPYC).", "HSE06+SOC single point with band energies (8 atoms, 50 k-points, bands at 2 k-points): 71 s on 16 vCPUs (AMD EPYC).", "Together these used 25 vCPU-minutes."]}}